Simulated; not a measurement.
{"subject": "4H-SiC with Bi on 0.781% of the C sites (3.8×10²⁰ cm⁻³)", "series": ["Dopants on 0.781% of the C sites of 4H-SiC (3.8×10²⁰ cm⁻³)", "Bi on C in 4H-SiC"], "host": {"name": "4H-SiC", "space_group": "P6_3mc", "conventional_vectors_ang": {"a": [1.539, -2.665, 0.0], "b": [-3.078, 0.0, 0.0], "c": [0.0, 0.0, -10.077]}, "about": "Its lattice was relaxed beforehand in our DFT code, with r²SCAN.", "conduction_edge_at": "M", "valence_edge_at": "Γ"}, "cell": {"about": "One neutral dopant in a periodic cell with the undoped lattice, so the dopants form an ordered array, all of them substitutional, with no pairs, clusters or compensating defects. It doesn't show whether so much can be dissolved, or how much of it would be active in a real sample. In particular, one neutral dopant can't form a negative DX centre by taking another's electron.", "formula": "Si128C127Bi", "nearest_dopants_apart_ang": 12.3, "vectors_ang": [[12.311, 0.0, 0.0], [-6.156, 10.662, 0.0], [0.0, 0.0, 20.154]]}, "structure": {"method": "r²SCAN in VASP 6.6.1 (our patched build), on a k-mesh of 3×3×3, through Γ, with our own optimiser. PBEsol first relaxed 12 starts with no symmetry in a cell of 72 atoms: the dopant on each of the 2 distinct sites, and on the best one or two, with its neighbours moved out or in, with a bond broken in either of two ways, and shaken. r²SCAN then relaxed the lowest few there, each with the symmetry that it nearly had, and the best once more with no symmetry and a bond stretched. The lowest, and up to three others that might be lower at this concentration, were then relaxed in this cell. A form with less symmetry is taken only if it's lower by about 0.03 eV. In r²SCAN, a dopant whose valence differs from the replaced atom's began with a moment, and unless one is given lost it, or was lower without it. A hybrid's own relaxation, which wasn't run, might trap a carrier that this leaves free.", "site": "C 2b, beside 4 Si (hexagonal)", "point_group": "3m", "keeps_the_site's_symmetry": true, "dopant's_move_ang": 0.01, "bonds_ang": ["Si 2.351", "Si 2.351", "Si 2.351", "Si 2.359"], "moment_bohr_magnetons": 0.45, "the_replaced_atom's_bonds_ang": ["Si 1.883", "Si 1.883", "Si 1.883", "Si 1.895"], "atoms_near_the_dopant_ang": ["Bi 0.000 0.000 0.000", "Si 1.918 1.108 0.786", "Si -1.918 1.108 0.786", "Si 0.000 -2.215 0.786", "Si 0.000 0.000 -2.359", "C -1.586 2.748 -0.016", "C 1.586 -2.748 -0.016", "C 3.173 0.000 -0.016", "C 1.586 2.748 -0.016", "C -3.173 0.000 -0.016", "C -1.587 -2.748 -0.016", "C 1.588 0.917 2.606", "C -1.588 0.917 2.606", "C 0.000 -1.834 2.606", "C 1.590 0.918 -2.641", "C -1.590 0.918 -2.641", "C 0.000 -1.836 -2.641", "Si 3.088 -1.783 0.621", "Si -3.088 -1.783 0.621", "Si 0.000 3.566 0.621", "Si 1.548 -0.894 3.162", "Si 0.000 1.787 3.162", "Si -1.548 -0.894 3.162", "Si -1.553 2.673 -1.922", "Si 3.091 0.008 -1.922", "Si 1.553 2.673 -1.922", "Si -3.091 0.008 -1.922", "Si 1.538 -2.682 -1.922", "Si -1.538 -2.682 -1.922"], "other_forms": [{"energy_over_it_eV": 0.03, "site": "C 2a, beside 4 Si (quasi-cubic)", "point_group": "3m", "keeps_the_site's_symmetry": true, "dopant's_move_ang": 0.05, "bonds_ang": ["Si 2.356", "Si 2.356", "Si 2.356", "Si 2.357"], "moment_bohr_magnetons": 0.24}], "notes": ["Another site or form lies close, and the other methods might prefer it."]}, "lattice_strain": {"method": "r²SCAN in VASP 6.6.1 (our patched build): the doped cell's stress, less the undoped cell's and corrected for the plane waves' cutoff and the forces left on its atoms, over the host's stiffness. This is the strain that would free the cell, to first order, averaged over the dopant's orientations. It includes the free carriers' own effect. The bands below are at the undoped lattice, and the gap's further change is the undoped host's under this strain, in r²SCAN.", "known_error": "Against measured lattices, for 17 dopants in Si, Ge, diamond, GaAs, GaSb and two oxides, the median error in the strain over the dopants' density was 0.25 Å³, or 9%, with every sign right, which passed our check. In those oxides, Nb's in SrTiO₃ was 1% too large, and Sn's in In₂O₃ 37% too small. It has no layered host.", "mean_linear_strain_percent": 0.315, "by_axis_percent": {"across c": 0.308, "along c": 0.328}, "linear_strain_over_the_dopants'_density_ang3": 8.33, "gap's_further_change_eV": -0.006}, "bands": {"method": "Each method is a self-consistent run in VASP 6.6.1 (our patched build) on the structure above, with a Gaussian smearing of 0.08 eV and no spin–orbit coupling. Our own script unfolds its orbitals by projecting them on the host's Bloch states. A doped cell's band edge is where most of the weight of the host's edge state has gone, so the dopant's own states may lie in the gap beyond it. Where the dopant splits degenerate states, an edge or valley is the mean of those that fold onto one k-point of the cell. Changes are from the same cell with no dopant, and an edge's own shift is against the mean potential at the cores of the host's atoms beyond the dopant's neighbours. A share on an atom is that of the weight within all the atoms' spheres. Carriers count as free where over half of their orbital (or 35%, if that gives a whole number of them) lies on the host's few states nearest the edge, or nearly all on its nearest dozen, and the edge itself holds some. Two filled orbitals that share one such state evenly count as one. The plane waves reach 430 eV, with the PAW files Bi_d_GW, C_GW and Si_GW. Levels are from the doped cell's valence edge, and their ranges are over the k-points that were run. The dopant's own are the states with over a quarter of their weight on it, within the energies that were looked at. For these levels, an edge that isn't well defined is taken as the undoped cell's, aligned by the potential at the cores, or, in a cell with no free carriers or partly filled band, as its lowest empty level, if that is higher.", "known_error": "Which of a dopant's carriers are bound, and its own levels, weren't checked against measurements, and one dopant in a cell can't be a mixture of charge states. Mo on 6.25% of In₂O₃'s In sites has no free electrons here in HSE06, though measured Mo-doped films have 2 to 5×10²⁰ cm⁻³. In our tests on F in ZnO and Al in Si, a cutoff of 620 eV with finer grids moved the meta-GGAs' change of gap, Fermi level and mass by at most 1%. For Al in 54 atoms of Si, a finer k-mesh moved HSE06's by 3%, 1% and under 1%. The array's shape matters. For 147 dopants in two shapes of cell, scaled to one concentration, r²SCAN's change of gap differed by a median of 0.012 eV (28% of it), and for one in ten by over 0.04 eV, or more than its own size.", "r²SCAN, a meta-GGA": {"k_mesh": "3×3×3, through Γ", "spin": "It was started with a moment, and the array's moments are all parallel. An edge's level is the two spins' mean.", "outcome": "The dopant mixes so strongly with the host's conduction band that its electrons are neither clearly free nor clearly bound, so they are given no number, Fermi level or mass.", "moment_bohr_magnetons": {"in_the_dopant's_sphere": 0.0, "in_its_neighbours'": 0.04}, "undoped_gap_eV": 2.605, "conduction_edge": {"note": "It isn't well defined, since the dopant spreads its weight over levels that lie well apart.", "split_in_the_majority_spin_between": [{"shift_eV": -0.373, "weight_percent": 16}, {"shift_eV": -0.036, "weight_percent": 13}, {"shift_eV": 0.008, "weight_percent": 65}]}, "valence_edge": {"shift_eV": -0.078, "weight_kept_percent": 82, "on_the_dopant_percent": 1.0, "split_in_the_majority_spin_between": [{"shift_eV": -0.057, "weight_percent": 76}, {"shift_eV": 0.502, "weight_percent": 16}], "minority_spin_over_majority_eV": 0.001}, "impurity_bands_in_the_gap": [{"spin": "majority", "mean_eV": 0.26, "range_eV": [0.06, 0.58], "filled_percent": 100, "on_the_dopant_percent": 25, "on_its_neighbours_percent": 13, "can_hold_electrons": 3}, {"spin": "minority", "mean_eV": 0.27, "range_eV": [0.07, 0.59], "filled_percent": 100, "on_the_dopant_percent": 26, "on_its_neighbours_percent": 13, "can_hold_electrons": 3}], "dopant's_own_levels": [{"shell": "p", "lies": "in the gap", "spin": "majority", "mean_eV": 0.34, "range_eV": [0.1, 0.58], "filled_percent": 100, "on_the_dopant_percent": 27}, {"shell": "p", "lies": "in the gap", "spin": "minority", "mean_eV": 0.34, "range_eV": [0.11, 0.59], "filled_percent": 100, "on_the_dopant_percent": 27}], "energies_looked_at_eV": [-1.2, 5.7]}, "TASK, a meta-GGA made for band gaps": {"k_mesh": "3×3×3, through Γ", "spin": "It was started with a moment, and the array's moments are all parallel. An edge's level is the two spins' mean.", "outcome": "The dopant mixes so strongly with the host's conduction band that its electrons are neither clearly free nor clearly bound, so they are given no number, Fermi level or mass.", "moment_bohr_magnetons": {"cell": 0.63, "in_the_dopant's_sphere": 0.01, "in_its_neighbours'": 0.06}, "undoped_gap_eV": 2.955, "conduction_edge": {"note": "It isn't well defined, since the dopant spreads its weight over levels that lie well apart.", "split_in_the_majority_spin_between": [{"shift_eV": -0.477, "weight_percent": 16}, {"shift_eV": -0.032, "weight_percent": 12}, {"shift_eV": 0.009, "weight_percent": 65}]}, "valence_edge": {"shift_eV": -0.082, "weight_kept_percent": 82, "on_the_dopant_percent": 1.0, "split_in_the_majority_spin_between": [{"shift_eV": -0.062, "weight_percent": 77}, {"shift_eV": 0.566, "weight_percent": 15}], "minority_spin_over_majority_eV": 0.002}, "impurity_bands_in_the_gap": [{"spin": "majority", "mean_eV": 0.2, "range_eV": [0.09, 0.65], "filled_percent": 100, "on_the_dopant_percent": 26, "on_its_neighbours_percent": 13, "can_hold_electrons": 2}, {"spin": "minority", "mean_eV": 0.22, "range_eV": [0.11, 0.66], "filled_percent": 100, "on_the_dopant_percent": 27, "on_its_neighbours_percent": 13, "can_hold_electrons": 2}, {"spin": "majority", "mean_eV": 0.53, "range_eV": [0.36, 0.65], "filled_percent": 100, "on_the_dopant_percent": 27, "on_its_neighbours_percent": 12, "can_hold_electrons": 1}, {"spin": "minority", "mean_eV": 0.54, "range_eV": [0.37, 0.66], "filled_percent": 100, "on_the_dopant_percent": 28, "on_its_neighbours_percent": 12, "can_hold_electrons": 1}], "dopant's_own_levels": [{"shell": "p", "lies": "in the gap", "spin": "minority", "mean_eV": 0.36, "range_eV": [0.13, 0.66], "filled_percent": 100, "on_the_dopant_percent": 28}, {"shell": "p", "lies": "in the gap", "spin": "majority", "mean_eV": 0.37, "range_eV": [0.12, 0.65], "filled_percent": 100, "on_the_dopant_percent": 28}], "energies_looked_at_eV": [-1.2, 6.3]}, "LAK, a meta-GGA made for gaps and bonding": {"k_mesh": "3×3×3, through Γ", "spin": "It was started with a moment, and the array's moments are all parallel. An edge's level is the two spins' mean.", "outcome": "The dopant mixes so strongly with the host's conduction band that its electrons are neither clearly free nor clearly bound, so they are given no number, Fermi level or mass.", "moment_bohr_magnetons": {"cell": 0.67, "in_the_dopant's_sphere": 0.0, "in_its_neighbours'": 0.07}, "undoped_gap_eV": 3.008, "conduction_edge": {"note": "It isn't well defined, since the dopant spreads its weight over levels that lie well apart.", "split_in_the_majority_spin_between": [{"shift_eV": -0.574, "weight_percent": 12}, {"shift_eV": -0.09, "weight_percent": 14}, {"shift_eV": 0.004, "weight_percent": 65}]}, "valence_edge": {"shift_eV": -0.08, "weight_kept_percent": 83, "on_the_dopant_percent": 0.9, "split_in_the_majority_spin_between": [{"shift_eV": -0.063, "weight_percent": 78}, {"shift_eV": 0.594, "weight_percent": 14}], "minority_spin_over_majority_eV": 0.001}, "impurity_bands_in_the_gap": [{"spin": "majority", "mean_eV": 0.35, "range_eV": [0.13, 0.67], "filled_percent": 100, "on_the_dopant_percent": 27, "on_its_neighbours_percent": 14, "can_hold_electrons": 3}, {"spin": "minority", "mean_eV": 0.37, "range_eV": [0.15, 0.69], "filled_percent": 100, "on_the_dopant_percent": 28, "on_its_neighbours_percent": 14, "can_hold_electrons": 3}, {"spin": "majority", "mean_eV": 2.91, "range_eV": [2.51, 3.21], "filled_percent": 78, "on_the_dopant_percent": 6, "on_its_neighbours_percent": 19, "can_hold_electrons": 1}], "dopant's_own_levels": [{"shell": "p", "lies": "in the gap", "spin": "majority", "mean_eV": 0.38, "range_eV": [0.15, 0.67], "filled_percent": 100, "on_the_dopant_percent": 28}, {"shell": "p", "lies": "in the gap", "spin": "minority", "mean_eV": 0.39, "range_eV": [0.15, 0.69], "filled_percent": 100, "on_the_dopant_percent": 28}], "energies_looked_at_eV": [-1.2, 6.0]}, "no_result": {"HSE06": "It wasn't run in this cell."}}, "run_times": ["PBEsol relaxation of a doped cell in VASP, 12 runs (72 atoms): 181 to 422 s each on 8 vCPUs (AMD EPYC).", "r²SCAN relaxation of a doped cell in VASP, 6 runs (72 to 256 atoms): 703 to 15,752 s each on 32 vCPUs (AMD EPYC, Intel Xeon).", "r²SCAN bands of the doped cell in VASP (256 atoms): 8,112 s on 32 vCPUs (AMD EPYC).", "r²SCAN bands of the undoped cell in VASP (256 atoms): 3,267 s on 32 vCPUs (Intel Xeon).", "r²SCAN bands of the undoped cell with carriers in a uniform background in VASP (256 atoms): 6,161 s on 32 vCPUs (AMD EPYC).", "TASK bands of the doped cell in VASP (256 atoms): 7,478 s on 32 vCPUs (Intel Xeon).", "TASK bands of the undoped cell in VASP (256 atoms): 3,277 s on 32 vCPUs (AMD EPYC).", "TASK bands of the undoped cell with carriers in a uniform background in VASP (256 atoms): 3,029 s on 32 vCPUs (AMD EPYC).", "LAK bands of the doped cell in VASP (256 atoms): 7,203 s on 32 vCPUs (AMD EPYC).", "LAK bands of the undoped cell in VASP (256 atoms): 4,668 s on 32 vCPUs (Intel Xeon).", "LAK bands of the undoped cell with carriers in a uniform background in VASP (256 atoms): 2,923 s on 32 vCPUs (AMD EPYC).", "r²SCAN stress of the doped cell in VASP (256 atoms): 14,701 s on 32 vCPUs (AMD EPYC).", "r²SCAN stress of the undoped cell in VASP (256 atoms): 3,316 s on 32 vCPUs (AMD EPYC)."]}